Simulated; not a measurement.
{"formula": "CdAlIO6", "space_group": "P-31c", "property": "effective masses", "method": {"name": "r²SCAN without spin–orbit coupling or phonons, as the bare bands' conductivity masses, averaged over each edge's carriers at 300 K", "program": "The DFT code and BoltzTraP2 26.3.1", "known_error": "We have no test on bands as narrow as its holes', whose masses depend strongly on the functional, and whose real carriers often hop as small polarons, while in our tests the electrons' masses of 12 semiconductors were 8% off HSE06's."}, "notes": ["A carrier's mass is the harmonic mean over directions.", "The distance to the next band is the least at one k-point, among the states within 0.1 eV of the edge.", "The remaining notes are on the crystal's structure and ground state.", "The gap in r²SCAN is typically 20 to 30% too narrow, by our tests."], "values": {"electron_mass_mₑ": 0.39, "electron_masses_by_direction_mₑ": {"in the ab plane": 0.37, "along c": 0.45}, "electron_density_of_states_mass_mₑ": 0.38, "effective_density_of_conduction_states_at_300_K_per_cm3": 6e+18, "conduction_bottom_at": "Γ", "distance_to_the_next_conduction_band_eV": 0.96, "hole_mass_mₑ": 5.1, "hole_masses_by_direction_mₑ": {"in the ab plane": 6.3, "along c": 3.7}, "hole_density_of_states_mass_mₑ": 12, "effective_density_of_valence_states_at_300_K_per_cm3": 1.1e+21, "valence_top_at": "M", "distance_to_the_next_valence_band_eV": 0.0}, "structure": {"cell": {"a": 5.004, "c": 9.73}, "sites": [["Cd", "2b", 0, 0, 0], ["Al", "2c", "1/3", "2/3", 0.25], ["I", "2d", "2/3", "1/3", 0.25], ["O", "12i", 0.0034, 0.3732, 0.643]], "relaxed_in": "r²SCAN", "starting_structure": "a calculated one from the Alexandria database"}, "ground_state": {"method": "r²SCAN", "program": "dft", "energy_above_hull_meV_per_atom": 0, "magnetic_order": "none"}, "run_times": {"this_property": ["r²SCAN single point with band energies (18 atoms, 48 k-points, bands at 40 k-points): 10 s on 4 vCPUs (AMD EPYC).", "r²SCAN single point with band energies, 4 runs (18 atoms, 48 k-points): from 9 s (bands at 160 k-points) to 15 s (bands at 320 k-points) on 16 vCPUs, summing to 52 s.", "BoltzTraP2, band interpolation and Boltzmann transport (18 atoms, 7 bands, 391 irreducible k-points): 8 s on 4 vCPUs (AMD EPYC).", "Together these used 15 vCPU-minutes."]}}